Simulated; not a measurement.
{"formula": "Li2FePuO6", "space_group": "R3", "property": "magnetic ordering temperature, exchange couplings and magnons", "method": {"name": "r²SCAN linear response, with a classical Monte Carlo", "program": "The DFT code and UppASD 6.0.2", "known_error": "On insulators it came within a fifth of the measured ordering temperature for 10 of 16 in our first test, but within a quarter for only 3 of 11 in a second, where it gave 0.5 to 5 times the measured one."}, "notes": ["The spins are turned slightly, with all the electrons free to relax, and the energy is mapped on E = −Σ J e·e over pairs of unit vectors, so a positive J favours parallel spins.", "The response is on a k-mesh of 343 points, with 112 empty bands and a smearing of 0.05 eV.", "The response leaves out the U with which the crystal was relaxed.", "The Curie–Weiss temperature is much rougher than an ordering temperature, and can have the wrong sign where couplings compete.", "For Cr, Mn, Fe and Ni, r²SCAN's couplings are about 1.1 to 1.7 times too strong (judging by Alaei et al., arXiv:2504.15764). Classical spins order too low, which partly hides that in the temperature.", "The remaining notes are on the crystal's structure and ground state.", "In our tests on oxides, the gap in r²SCAN with a U missed measured ones by 0.5 eV on average, and was about as often too wide as too narrow.", "r²SCAN+U can choose the wrong magnetic order, or give one to a crystal that really has none."], "caution": "The crystal's structure or ground state is in some doubt; see the notes after the results.", "values": {"curie_temperature_K": null}, "structure": {"cell": {"a": 5.17, "c": 13.836}, "sites": [["Li", "3a", 0, 0, 0], ["Li", "3a", 0, 0, 0.4911], ["Fe", "3a", 0, 0, 0.21], ["Pu", "3a", 0, 0, 0.7072], ["O", "9b", 0.0408, 0.343, 0.2858], ["O", "9b", 0.0443, 0.6987, 0.7855]], "relaxed_in": "r²SCAN+U (U = 2.5 eV on Fe and 1 eV on Pu)", "starting_structure": "a calculated one from the Alexandria database"}, "ground_state": {"method": "r²SCAN+U", "program": "dft", "energy_above_hull_meV_per_atom": 79, "magnetic_order": "ferromagnetic"}, "notes_on_the_results": {"notes": ["Because of the f moments of Pu, none of the figures below is given as a value.", "In this calculation it is an insulator. Its spins are Fe 4.69 and Pu 1.29 μB, with what they induce around them. Spin–orbit coupling is left out, and the functional describes the f moments of Pu badly, so what follows may be far from the truth.", "The chief couplings in meV, each with the first atom's number of such neighbours: Fe–Pu +25.5 (3 at 3.75 Å), +25.0 (3 at 3.80 Å); Fe–Fe −4.9 (6 at 5.17 Å), −4.6 (6 at 5.49 Å), +2.0 (6 at 7.54 Å); Pu–Pu +0.6 (6 at 5.17 Å).", "All of one atom's couplings add up to: Fe +105, Pu +163 meV. The model fades them out between 7 and 14 Å, and each sum is of the faded ones, though the chief couplings are given whole.", "In the model this order is stable against every small turn, so no spiral, canting or other order lies lower.", "In a classical Monte Carlo (UppASD) it orders at 372 K, against 528 K in mean field. The Curie–Weiss temperature is +138 K for these classical spins.", "Magnons, by UppASD's linear spin-wave theory without anisotropy: their band is 297 meV wide, and the stiffness D of ħω = Dq² is 208 meV Å². That is an exchange stiffness A of 4.7 pJ/m.", "With the same couplings, quantum spins that all had one S would have mean-field and Curie–Weiss temperatures (S + 1)/S times as large as these classical ones. But the model's moments differ in size, and if the real spins do too, no such factor holds.", "The remaining notes are on the crystal's structure and ground state.", "The ground state's moments on plutonium are the spins alone, without the orbital moments that spin–orbit coupling brings. The real moments on plutonium, and their order, may be quite different, or they may vanish."]}, "run_times": {"this_property": ["r²SCAN single point (10 atoms, 162 k-points, spin-polarised, light settings): 40 s on 4 vCPUs (Intel Xeon).", "r²SCAN single point with exchange couplings (10 atoms, 7×7×7 k-mesh, spin-polarised): 3.1 min on 16 vCPUs (AMD EPYC).", "UppASD, classical Heisenberg Monte Carlo temperature scan with the model's ground state and spin waves (2 spins and 220 couplings per cell, supercells of some thousands of spins): 25 s on 16 vCPUs (AMD EPYC).", "Together these used 59 vCPU-minutes."]}}